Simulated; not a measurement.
{"formula": "BaCo2Sn4O11", "space_group": "C2/c", "property": "band gap", "method": {"name": "HSE06, without phonons or spin–orbit coupling, but for the values that name the coupling", "program": "dft", "known_error": "In our tests on 44 magnetic insulators of 3d metals, HSE06 missed the measured gap, mostly an edge of absorption, by 0.7 eV on average, and was usually too wide."}, "notes": ["Whether the gap is direct is judged in the zone of the magnetic cell, which is twice as large as the crystal's primitive cell and folds its bands.", "That is with the moments along c, and is only an estimate, since a magnet's band edges may be other states in the two methods.", "The remaining notes are on the crystal's structure and ground state.", "r²SCAN+U can choose the wrong magnetic order, or give one to a crystal that really has none."], "structure": {"cell": {"a": 6.079, "b": 10.611, "c": 14.092, "beta": 89.94}, "sites": [["Ba", "4e", 0, 0.1681, 0.25], ["Co", "4c", 0.25, 0.25, 0], ["Co", "4e", 0, 0.8317, 0.25], ["Sn", "4a", 0, 0, 0], ["Sn", "4d", 0.25, 0.25, 0.5], ["Sn", "8f", 0.0079, 0.4971, 0.3538], ["O", "4e", 0, 0.6449, 0.25], ["O", "8f", 0.0042, 0.3262, 0.4188], ["O", "8f", 0.0083, 0.1636, 0.5773], ["O", "8f", 0.2209, 0.425, 0.2472], ["O", "8f", 0.2369, 0.0849, 0.0815], ["O", "8f", 0.2425, 0.0862, 0.4173]], "relaxed_in": "r²SCAN+U (U = 2.3 eV on Co)", "starting_structure": "a calculated one from the Materials Project"}, "values": {"band_gap_eV": 2.46, "gap_type": "indirect", "least_direct_gap_eV": 2.54, "band_gap_with_spin_orbit_eV": 2.46, "sizes_of_the_largest_moments_within_atomic_spheres_μB": {"Co": 2.62}}, "ground_state": {"method": "r²SCAN+U", "program": "dft", "energy_above_hull_meV_per_atom": 0, "band_gap_eV": 1.68, "band_gap_with_spin_orbit_eV": 1.68, "magnetic_order": "antiferromagnetic"}, "notes_on_the_results": {"notes": ["Spin–orbit coupling doesn't change the gap in r²SCAN+U on this structure, and so is taken not to change HSE06's."]}, "run_times": {"this_property": ["HSE06 single point with band energies (72 atoms, 6 k-points, bands at 3 k-points, spin-polarised): 3.6 min on 32 vCPUs (AMD EPYC)."]}}